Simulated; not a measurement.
{"formula": "C15H12N4O4S", "space_group": "P-1", "property": "Bader charges", "method": {"name": "r²SCAN+rVV10, with Bader's analysis of the density", "program": "our DFT code", "known_error": "In our tests on over 100 crystals, our DFT code's and VASP's mean charges of an element differed by 0.01 e in the median, and by about 0.3 e at most, in perchlorates, where our DFT code's match a calculation with all the electrons."}, "notes": ["Sites are numbered by element in the order of the structure's list, and are given only where an element's atoms differ by 0.05 e or more.", "A Bader charge is not an oxidation state: in a salt it's usually smaller, and in an alloy it also counts how the atoms share the space.", "Our own script averages the atoms' charges, and gives any maximum of the density on a bond between two like atoms of a non-metal or metalloid to those atoms.", "The remaining notes are on the crystal's structure and ground state.", "In a crystal of molecules, the gap in r²SCAN+rVV10 was typically 35 to 45% narrower than by G₀W₀ in our tests."], "structure": {"cell": {"a": 6.829, "b": 9.736, "c": 11.735, "alpha": 102.75, "beta": 98.2, "gamma": 104.11}, "sites": [["C", "2i", 0.015, 0.23, 0.2095], ["C", "2i", 0.0237, 0.2735, 0.1063], ["C", "2i", 0.1734, 0.4474, 0.6992], ["C", "2i", 0.1925, 0.9474, 0.9665], ["C", "2i", 0.197, 0.4448, 0.819], ["C", "2i", 0.2195, 0.899, 0.3697], ["C", "2i", 0.2731, 0.8872, 0.4846], ["C", "2i", 0.2843, 0.5659, 0.6662], ["C", "2i", 0.302, 0.8279, 0.2803], ["C", "2i", 0.333, 0.5633, 0.9046], ["C", "2i", 0.4226, 0.1922, 0.0258], ["C", "2i", 0.4218, 0.6883, 0.7525], ["C", "2i", 0.4349, 0.7473, 0.309], ["C", "2i", 0.4461, 0.6864, 0.8743], ["C", "2i", 0.48, 0.7402, 0.426], ["H", "2i", 0.1149, 0.3793, 0.102], ["H", "2i", 0.0686, 0.3554, 0.6301], ["H", "2i", 0.1173, 0.9645, 0.3513], ["H", "2i", 0.112, 0.3506, 0.8441], ["H", "2i", 0.215, 0.9412, 0.558], ["H", "2i", 0.2614, 0.8331, 0.1889], ["H", "2i", 0.2668, 0.5644, 0.5726], ["H", "2i", 0.3409, 0.065, 0.1402], ["H", "2i", 0.3551, 0.5659, 0.9984], ["H", "2i", 0.4178, 0.3212, 0.5463], ["H", "2i", 0.4663, 0.8033, 0.6277], ["H", "2i", 0.5029, 0.6913, 0.2419], ["O", "2i", 0.0862, 0.2508, 0.4074], ["O", "2i", 0.2364, 0.434, 0.3418], ["O", "2i", 0.4015, 0.1968, 0.9209], ["O", "2i", 0.4732, 0.1964, 0.2786], ["N", "2i", 0.0937, 0.8274, 0.9934], ["N", "2i", 0.1194, 0.3102, 0.3258], ["N", "2i", 0.32, 0.0652, 0.0519], ["N", "2i", 0.4006, 0.8092, 0.5116], ["S", "2i", 0.148, 0.9458, 0.8168]], "relaxed_in": "r²SCAN+rVV10", "starting_structure": "a measured one from the Crystallography Open Database"}, "values": {"mean_charges_e": {"C": 0.31, "H": 0.17, "O": -0.87, "N": -0.92, "S": 0.44}, "charges_of_unlike_sites_e": {"C1": 0.17, "C2": 0.6, "C3": -0.04, "C4": 0.99, "C5": -0.02, "C6": -0.02, "C7": 0.54, "C8": -0.03, "C9": -0.04, "C10": -0.04, "C11": 1.42, "C12": 0.63, "C13": 0.0, "C14": -0.03, "C15": 0.53, "H1": 0.12, "H2": 0.08, "H3": 0.08, "H4": 0.06, "H5": 0.08, "H6": 0.11, "H7": 0.08, "H8": 0.53, "H9": 0.07, "H10": 0.12, "H11": 0.62, "H12": 0.11, "O1": -0.53, "O2": -0.49, "O3": -1.2, "O4": -1.25, "N1": -1.24, "N2": 0.26, "N3": -1.35, "N4": -1.36}, "mean_basin_volumes_Å3": {"C": 9.7, "H": 5.8, "O": 16.3, "N": 12.1, "S": 23.1}}, "ground_state": {"method": "r²SCAN+rVV10", "program": "our DFT code", "energy_above_hull_meV_per_atom": 317, "magnetic_order": "none"}, "notes_on_the_results": {"notes": ["The basins leave out 3% of the cell, where the density is under 0.001 electrons per bohr³.", "The remaining notes are on the crystal's structure and ground state.", "Its volume ends 5% smaller than in the measured structure from which it began. The calculation leaves out thermal and zero-point expansion."]}, "run_times": {"this_property": ["Our DFT code, r²SCAN+rVV10 single point with Bader charges (72 atoms, 72 k-points): 59 s on 16 vCPUs (Intel Xeon)."]}}